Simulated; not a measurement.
{"formula": "SrMgPt2Ga4", "space_group": "Amm2", "property": "plasma frequency and Fermi velocity", "method": {"name": "r²SCAN", "program": "The DFT code and BoltzTraP2 26.3.1", "known_error": "In our tests on 28 metals, its plasma frequencies missed the measured ones by 13% in the median and were mostly too high, most of all in the magnets Fe and FeSn, at 1.7 and 2.6 times the measured."}, "notes": ["BoltzTraP2 interpolated the bands from 642 irreducible k-points. The sums over the Fermi surface are at 300 K, without spin–orbit coupling. The plasma frequency is Drude's, unscreened. All electrons are taken to have one mean free path λ, which isn't calculated. Correlations that make electrons heavier are left out."], "values": {"plasma_frequency_eV": 4.54, "rms_fermi_velocity_1e5_m_per_s": 6.92, "resistivity_times_mean_free_path_1e-16_ohm_m2": 17.6, "lowest_plasma_frequency_eV": 3.95, "highest_plasma_frequency_eV": 5.34, "resistivity_times_mean_free_path_along_best_axis_1e-16_ohm_m2": 12.7, "resistivity_times_mean_free_path_along_worst_axis_1e-16_ohm_m2": 22.1}, "structure": {"cell": {"a": 7.181, "b": 4.238, "c": 9.92}, "sites": [["Sr", "2a", 0, 0, 0], ["Mg", "2b", 0.5, 0, 0.1425], ["Pt", "2a", 0, 0, 0.2842], ["Pt", "2b", 0.5, 0, 0.8618], ["Ga", "4c", 0.2098, 0, 0.7109], ["Ga", "4c", 0.3118, 0, 0.4237]], "relaxed_in": "r²SCAN", "starting_structure": "a calculated one from the Open Quantum Materials Database"}, "ground_state": {"method": "r²SCAN", "program": "dft", "energy_above_hull_meV_per_atom": 104, "magnetic_order": "none"}, "notes_on_the_results": {"notes": ["The plasma frequency is 5.34 eV along b, 4.20 along a and 3.95 along c, with a root mean square of 4.54. On their own k-mesh, these sums have 0.31 states per eV and atom at the Fermi level.", "The resistivity times λ is 12.7 × 10⁻¹⁶ Ω m² along b, 21.4 along c and 22.1 along a, with a harmonic mean of 17.6."]}, "run_times": {"this_property": ["r²SCAN single point with band energies (8 atoms, 288 k-points, bands at 102 k-points): 25 s on 4 vCPUs (AMD EPYC).", "r²SCAN single point with band energies, 4 runs (8 atoms, 288 k-points): from 12 s (bands at 320 k-points) to 55 s (bands at 642 k-points) on 16 vCPUs, summing to 1.7 min.", "BoltzTraP2, band interpolation and Boltzmann transport, 3 runs (8 atoms, 5 bands): from 11 s (102 irreducible k-points) to 16 s (642 irreducible k-points) on 4 vCPUs (AMD EPYC), summing to 41 s.", "Together these used 31 vCPU-minutes."]}}